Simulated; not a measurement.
{"formula": "Na5Y4Si4O16F", "space_group": "I-4", "property": "Pockels effect", "method": {"name": "r²SCAN perturbation theory for χ⁽²⁾, the Raman tensors, the Born charges and the vibrations at Γ, in a clamped cell at 0 K and at low optical frequency", "program": "The DFT code for χ⁽²⁾, the Raman tensors and the refractive indices for the vibrations, the Born charges and the clamped permittivity for the crystal's structure, with our own scripts for combining those by Veithen, Gonze and Ghosez's formula", "known_error": "In our tests on ten bulk crystals with gaps over 1.5 eV in r²SCAN, a main entry was typically 16% from the measured one and 0.6 to 1.3 times it, but three or four times off against films of AlN and GaN, and other entries were rougher."}, "notes": ["r is in Voigt's notation, with x, y and z along a, b and c. Symmetry gives the entries that aren't listed, and all change sign in the inverted crystal.", "Each largest value is over all polarisations of the light and directions of the field. The field's sense, which isn't given, is the one that makes r positive, and its parts' signs follow that.", "A field E changes the refractive index n by −n³rE/2.", "The remaining notes are on the crystal's structure and ground state.", "The gap in r²SCAN is typically 20 to 30% too narrow, by our tests."], "values": {"largest_r_pm_per_V": 0.32, "largest_n3r_pm_per_V": 1.64, "largest_n3r_over_the_permittivity_along_the_field_pm_per_V": 0.13, "of_the_largest_r": {"light_polarised": "at θ = 90° from z and φ = −29° from x", "field": "along c", "electrons_part_pm_per_V": -0.03, "ions_part_pm_per_V": 0.35, "clamped_permittivity_along_the_field": 15.0, "vibrations_that_give_most": [{"frequency_cm-1": 230, "part_pm_per_V": 0.26, "kinetic_energy": "39% on O, 28% on Na, 14% on Si and 13% on Y"}, {"frequency_cm-1": 206, "part_pm_per_V": -0.15, "kinetic_energy": "58% on O and 28% on Y"}, {"frequency_cm-1": 103, "part_pm_per_V": 0.1, "kinetic_energy": "83% on Na"}]}, "of_the_largest_n3r_over_the_permittivity": {"light_polarised": "at θ = 54° from z and φ = −29° from x", "field": "at θ = 65° from z and φ = −67° from x", "refractive_index": 1.723, "r_pm_per_V": 0.28, "electrons_part_pm_per_V": 0.0, "ions_part_pm_per_V": 0.27, "clamped_permittivity_along_the_field": 10.7, "vibrations_that_give_most": [{"frequency_cm-1": 178, "part_pm_per_V": 0.11, "kinetic_energy": "41% on Na, 34% on O and 16% on Y"}, {"frequency_cm-1": 102, "part_pm_per_V": 0.1, "kinetic_energy": "46% on Y and 40% on O"}]}, "r_pm_per_V": {"r63": 0.28, "r41": 0.22, "r13": -0.17, "r51": 0.02}, "electrons_parts_pm_per_V": {"r63": 0.01, "r41": 0.01, "r13": 0.06, "r51": 0.06}, "ions_parts_pm_per_V": {"r63": 0.27, "r41": 0.21, "r13": -0.23, "r51": -0.04}, "refractive_indices_for_light_polarised": {"across c": 1.718, "along c": 1.732}}, "structure": {"cell": {"a": 11.556, "c": 5.401}, "sites": [["Na", "2a", 0, 0, 0], ["Na", "8g", 0.0891, 0.3946, 0.489], ["Y", "8g", 0.1154, 0.8177, 0.476], ["Si", "8g", 0.1037, 0.2471, 0.9887], ["O", "8g", 0.0338, 0.2076, 0.741], ["O", "8g", 0.0486, 0.1853, 0.2316], ["O", "8g", 0.1093, 0.3873, 0.0183], ["O", "8g", 0.2036, 0.7638, 0.0667], ["F", "2b", 0, 0, 0.5]], "relaxed_in": "r²SCAN", "starting_structure": "a calculated one from the Materials Project"}, "ground_state": {"method": "r²SCAN", "program": "dft", "energy_above_hull_meV_per_atom": 3, "magnetic_order": "none"}, "notes_on_the_results": {"notes": ["The electrons' response keeps r²SCAN's own gap, which is about 5.7 eV on its k-mesh, though a mesh can miss the band edges. The cell is clamped, as above its acoustic resonances, so the part that a piezoelectric strain adds is left out.", "The product n³r is largest for about the same light and field as r.", "The structure was relaxed with older ones. The vibrations and the Born charges have the older ones too."]}, "run_times": {"this_property": ["r²SCAN DFPT Γ-point phonons, permittivity and Born charges with their ground state (30 atoms, 24 k-points, further k-points of its own for the field's response): 68 s on 16 vCPUs (AMD EPYC).", "r²SCAN DFPT Raman tensors and χ⁽²⁾ with their ground state (30 atoms, 3×3×3 k-mesh, further k-points of its own for the field's response): 2.5 min on 16 vCPUs (Intel Xeon).", "Together these used 59 vCPU-minutes."]}}